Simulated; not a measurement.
{"formula": "Sr3Th2UN6", "space_group": "C2/m", "property": "band gap", "method": {"name": "HSE06, without phonons or spin–orbit coupling", "program": "dft", "known_error": "In our tests HSE06 left no gap in two magnets that are measured to have one of about 1 eV or more."}, "notes": ["The calculation keeps the crystal's symmetry, so it could miss a gap that needs orbitals or charges to order, or atoms to pair.", "The remaining notes are on the crystal's structure and ground state.", "A partly filled 5f shell has several states in r²SCAN, and a calculation can end in one that is up to 0.1 eV per atom above the lowest, with another gap and another ranking of the magnetic orders. In our tests, r²SCAN's volumes for metals with moments on uranium ran from 4% too small to 7% too large. In our tests against measurement, r²SCAN bound U₂N₃ too strongly, by 0.12 to 0.15 eV per atom, though it had UN's formation energy right.", "r²SCAN can give a metal moments that are too large, or that the real one lacks, and can choose the wrong order."], "caution": "The crystal's structure or ground state is in some doubt; see the notes after the results.", "structure": {"cell": {"a": 6.347, "b": 10.993, "c": 6.379, "beta": 109.38}, "sites": [["Sr", "2a", 0, 0, 0], ["Sr", "4g", 0, 0.3353, 0], ["Th", "4h", 0, 0.1668, 0.5], ["U", "2d", 0, 0.5, 0.5], ["N", "4i", 0.2545, 0, 0.7021], ["N", "8j", 0.2239, 0.3437, 0.7025]], "relaxed_in": "r²SCAN", "starting_structure": "a calculated one from the Alexandria database"}, "values": {"band_gap_eV": 0.0}, "ground_state": {"method": "r²SCAN", "program": "dft", "energy_above_hull_meV_per_atom": 0, "band_gap_eV": 0.0, "band_gap_with_spin_orbit_eV": 0.0, "magnetic_order": "antiferromagnetic", "kind_of_order_is_decided_in_this_method": false}, "notes_on_the_results": {"notes": ["The remaining notes are on the crystal's structure and ground state.", "The ground state's moments on uranium are the spins alone, without the orbital moments that spin–orbit coupling brings. The real moments on uranium, and their order, may be quite different, and in many such metals they vanish.", "The magnetic order is undecided, since the lowest states are too close to rank with confidence.", "The ground state's Fermi level lies about 0.6 eV above a gap of about 0.4 eV, with 2 electrons between them for every 24 atoms. DFT can miss strong correlation in the 5f bands of uranium, so the real states at the Fermi level may be quite different."]}, "run_times": {"this_property": ["HSE06 single point with band energies, 2 runs (24 atoms, 45 k-points, bands at 9 k-points, spin-polarised): 11 to 19 min each on 32 vCPUs (Intel Xeon).", "PBEsol+U single point, 3 runs (24 atoms, 9 k-points, spin-polarised): 28 to 32 s each on 4 vCPUs (Intel Xeon), summing to 92 s.", "PBEsol+U search for the lowest filling of the orbitals (24 atoms, 9 k-points, spin-polarised, light settings): 56 s on 4 vCPUs (Intel Xeon).", "Together these used 17 vCPU-hours."]}}